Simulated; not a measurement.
{"formula": "CaAl2Te4", "space_group": "P4/nbm", "property": "point defect", "of": {"defect": "Te on Al's site", "site": ["Al", "2d", 0.75, 0.25, 0.5]}, "method": {"name": "r²SCAN+rVV10 supercell at one k-point, searched from several starting structures in PBEsol, corrected for its size, and set against HSE06's band edges", "program": "VASP 6.6.1, with our DFT code for the band edges and the permittivity, and pydefect 0.10.1 for the correction"}, "notes": ["Charges from +3 to −3 were calculated, in a supercell of 56 atoms whose images lie 13.2 Å apart. There, at one mean-value k-point, away from Γ, VASP relaxed 25 defect structures with PBEsol, and then, with r²SCAN+rVV10, the best at each charge that the defect held. A relaxation stops, often at its first step in the second functional, once it is predicted to gain under 4 meV more in the first or 8 meV in the second, and that gain is counted. One that runs out of steps may have up to 50 meV left. The size correction (after Kumagai and Oba) uses a static permittivity of 12.2 to 12.9 by axis. Of two sites it is on the one that is lowest at a charge of +3, by 0.29 eV in PBEsol. Its other charges were started only there, and on another site its levels may differ.", "The remaining notes are on the crystal's structure and ground state.", "The gap in r²SCAN+rVV10 is typically 20 to 30% too narrow, by our tests.", "With spin–orbit coupling a gap in r²SCAN+rVV10 is usually too narrow, so it needn't be nearer the real one than the gap without."], "caution": "Some of these results are doubtful; see the notes after them.", "structure": {"origin_choice": 2, "cell": {"a": 8.08, "c": 6.703}, "sites": [["Ca", "2a", 0.25, 0.25, 0], ["Al", "2c", 0.75, 0.25, 0], ["Al", "2d", 0.75, 0.25, 0.5], ["Te", "8m", 0.0725, 0.9275, 0.2474]], "relaxed_in": "r²SCAN+rVV10", "starting_structure": "a calculated one, made by putting other elements into a structure from the Materials Project or the Crystallography Open Database and relaxing it with the learned potential PET-OMat"}, "values": {"host_band_gap_eV": 1.98, "stable_charges": [1, 0, -1, -3], "transition_levels": [{"charges": "+1/0", "above_valence_band_eV": 0.99, "below_conduction_band_eV": 0.98}, {"charges": "0/-1", "above_valence_band_eV": 1.39, "below_conduction_band_eV": 0.59}, {"charges": "-1/-3", "above_valence_band_eV": 1.89, "below_conduction_band_eV": 0.09}], "formation_energy_with_fermi_level_at_valence_band_top_eV": {"+3": 1.51, "+1": 0.78, "0": 1.77, "-1": 3.16, "-2": 5.25, "-3": 6.94}, "formation_energy_with_fermi_level_in_mid_gap_eV": 1.76, "growth_for_these_energies": {"favours_the_defect": "most", "chemical_potentials_from_elements_at_0_K_eV": {"Te": -0.03, "Al": -1.27}, "in_equilibrium_with": ["the phases into which the crystal would decompose, in its place", "solid Al₂Te₃ from the Materials Project", "solid Al₂Te₅ from the Materials Project"]}, "opposite_growth": {"chemical_potentials_from_elements_at_0_K_eV": {"Te": -0.74, "Al": -0.2}, "in_equilibrium_with": ["the phases into which the crystal would decompose, in its place", "solid Al₂Te₃ from the Materials Project", "solid Al₇Te₁₀ from the Materials Project"], "adds_to_formation_energy_eV": 1.79}, "unpaired_electrons": {"+1": 0, "0": 1, "-1": 0, "-3": 0}, "capture_of_a_carrier": {"charge_before": 0, "captures": "hole", "zero_phonon_line_eV": 0.99, "relaxation_energy_eV": 0.42, "mean_phonon_energy_meV": 15, "huang_rhys_factor": 28.3, "classical_barrier_to_nonradiative_capture_eV": 0.2, "emission_peak_if_radiative_eV": 0.58, "emission_width_at_300_K_eV": 0.35}}, "ground_state": {"method": "r²SCAN+rVV10", "program": "our DFT code", "energy_above_hull_meV_per_atom": 7, "magnetic_order": "none"}, "notes_on_the_results": {"notes": ["Aligned by the mean electrostatic potential, HSE06's valence-band top lies 0.25 eV below r²SCAN+rVV10's, and its conduction-band bottom 0.05 eV above r²SCAN+rVV10's, whose gap is 1.69 eV with the supercell's settings. These values leave out spin–orbit coupling, which narrows the ground state's gap by 0.12 eV. Unless it is said below, a deep level stays put while those edges move, so its depth changes by that edge's shift.", "The level (−1/−3) takes more than one electron at once (negative U), and there the charge −2 lies 0.20 eV higher.", "At a charge of +1, it has 4 Te at 2.91 Å and 2 Al at 3.51 Å, where Al had 4 Te at 2.64 Å and 2 Al at 3.35 Å. At a charge of 0, with one unpaired electron and 74% of the atoms' spin on two Te, it has 4 Te at 2.87 to 3.27 Å and 1 Al at 3.36 Å, where Al had 4 Te at 2.64 Å and 1 Al at 3.35 Å, and lies 0.4 Å off the site. At a charge of −1, it has 4 Te at 2.86 to 3.49 Å and 1 Al at 3.26 Å, where Al had 4 Te at 2.64 Å and 1 Al at 3.35 Å (of which 1 Te is now 3.58 Å away), and lies 0.6 Å off the site. At a charge of −3, it has 3 Te at 2.87 to 3.45 Å and 1 Ca at 3.22 Å, where Al had 4 Te at 2.64 Å (of which 2 Te are now 4.00 Å away), and lies 1.9 Å off the site, and one Ca atom has moved 0.7 Å towards the defect's site.", "These energies put the crystal 7 meV per atom above its competing phases of other formulas, which is within the functional's error, so it is taken as level with them, which narrows the chemical potentials' range or fixes them.", "At a charge of 0 the defect can capture a hole from the valence-band top, which frees 0.99 eV. The atoms then move, by 5.2 amu^½ Å in mass-weighted distance, and give 0.42 eV to phonons, so the emission peaks at 0.58 eV. Of that relaxation, 0.10 eV is the correction for the cell's size, mostly for the ions' polarisation beyond it. The motion and its forces are only those within the cell. By the forces that set off that motion, the phonons' mean energy is 15 meV, and so the Huang–Rhys factor is 28. That makes the band 0.18 eV wide at half its height in the cold, and 0.35 eV at 300 K. The two states' parabolas cross 0.20 eV up, which is the classical barrier to capture without light. Any error in HSE06's gap passes into these energies. Stiff modes rule the phonons' mean energy, so the Huang–Rhys factor is a lower bound. In our tests in GaN, this method's emission peaks were 0.15 to 0.9 eV too low.", "That near the conduction-band bottom, and at so high a charge, (−1/−3) may not lie in the gap at all, given the error of the correction for the cell's size.", "These numbers aren't settled, and are only for information. With the Fermi level at the valence-band top, the formation energy came out at 0.97 eV at a charge of +2.", "At a charge of +3, where it isn't stable, the last carriers may be the band's own, which only so small a cell holds near the defect. Only the nearest neighbours are listed, so longer bonds may be left out."], "on_the_method": {"known_error": "This sort of defect wasn't checked systematically, but donors' levels deeper than 0.1 eV were 0.4 eV from measured ones on average, and anion vacancies' 0.6 eV; formation energies were 0.5 eV off for Schottky and Frenkel pairs, nearly all in halides, and a like calculation of neutral oxygen vacancies was 0.8 eV off."}}, "run_times": {"this_property": ["Our DFT code, r²SCAN single point, 2 runs (14 atoms): 10 s (24 k-points) and 15 s (96 k-points) on 4 vCPUs (AMD EPYC).", "Our DFT code, r²SCAN single point with band energies (14 atoms, 24 k-points, bands at 53 k-points): 12 s on 16 vCPUs (AMD EPYC).", "Our DFT code, r²SCAN single point with band energies (14 atoms, 24 k-points, bands at 28 k-points): 20 s on 4 vCPUs (AMD EPYC).", "Our DFT code, HSE06 single point with band energies (14 atoms, 36 k-points, bands at 1 k-point): 53 s on 16 vCPUs (AMD EPYC).", "Our DFT code, r²SCAN single point with band energies (14 atoms, 54 k-points, bands at 4 k-points): 14 s on 4 vCPUs (Intel Xeon).", "Our DFT code, r²SCAN DFPT Γ-point phonons, permittivity and Born charges with their ground state (14 atoms, 36 k-points, further k-points of its own for the field's response): 1.8 min on 16 vCPUs (Intel Xeon).", "pydefect, finite-size charge corrections, 30 runs: 2 to 4 s each on 4 vCPUs, summing to 75 s.", "Its runs, timed or not, include those on the perfect crystal, and any on an element, but not those behind its hull of competing phases."]}}